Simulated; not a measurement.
{"formula": "Sc2CuAg", "space_group": "P4/mmm", "property": "relaxed structure and formation energy", "method": {"name": "r²SCAN", "program": "dft", "known_error": "On alloys and other crystals with few anions or none in our tests, it missed measured formation enthalpies by 0.05 eV per atom and volumes by 1.5% on average. Its competing phases and elements may have used any of our builds. Put on one zero, their energies agreed within 0.13 meV per atom in nine of ten, but about one magnetic run in fifty ended in another state."}, "notes": ["A learned potential took the relaxation's first steps, and DFT finished it. No distortion of lower symmetry was looked for, except any that an order of spins or orbitals brings, so the crystal may be unstable against one.", "The hull is built from a list of measured and predicted phases of these elements, in the same method. Most of those were relaxed by a learned potential and then loosely by DFT, which in a few left the potential's cell as it was.", "In our tests the cohesive energies of 22 transition metals missed by 0.4 eV per atom on average, and a compound carries its elements' errors in proportion.", "The states at the Fermi level are averaged over about 0.1 eV.", "The formation energy is relative to hcp Sc (ferromagnetic in r²SCAN, unlike the real metal; the moments lower that metal by about 40 meV per Sc atom), fcc Cu and fcc Ag."], "caution": "Some of these results are doubtful; see the notes after them.", "values": {"formation_energy_eV_per_atom": -0.266, "energy_above_hull_meV_per_atom": 1, "cohesive_energy_eV_per_atom": 3.97, "band_gap_eV": 0.0, "states_at_fermi_level_per_eV_per_atom": 0.65, "unenhanced_sommerfeld_coefficient_mJ_per_K2_per_mol_of_atoms": 1.54, "density_g_per_cm3": 5.89, "volume_Å3_per_atom": 18.41, "magnetic_order": "none", "dimensions_of_bonding": 3, "is_polar": false, "nearest_neighbours_Å": {"Sc–Cu": 2.81, "Sc–Ag": 2.95}, "neighbours": {"Sc": "4 Cu at 2.81 Å, 4 Ag at 2.95 Å and 6 Sc (1 at 3.14, 4 at 3.30 and 1 at 3.61 Å)", "Cu": "8 Sc at 2.81 Å, 4 Cu at 3.30 Å and 2 Ag at 3.38 Å", "Ag": "8 Sc at 2.95 Å, 4 Ag at 3.30 Å and 2 Cu at 3.38 Å"}, "lowest_mixture_of_other_formulas": [{"formula": "ScAg", "space_group": "Pm-3m", "share_of_atoms": 0.5, "formation_energy_eV_per_atom": -0.266, "structure_is_from": "the Materials Project"}, {"formula": "ScCu", "space_group": "Pm-3m", "share_of_atoms": 0.5, "formation_energy_eV_per_atom": -0.27, "structure_is_from": "the Materials Project"}], "energy_above_that_mixture_meV_per_atom": 1}, "structure": {"cell": {"a": 3.302, "c": 6.756}, "sites": [["Sc", "2g", 0, 0, 0.2326], ["Cu", "1c", 0.5, 0.5, 0], ["Ag", "1d", 0.5, 0.5, 0.5]], "relaxed_in": "r²SCAN", "before_relaxation": {"source": "a calculated one from the Alexandria database", "space_group": "P4/mmm", "cell": {"a": 3.337, "c": 6.754}, "sites": [["Sc", "2g", 0, 0, 0.2348], ["Cu", "1c", 0.5, 0.5, 0], ["Ag", "1d", 0.5, 0.5, 0.5]]}}, "notes_on_the_results": {"notes": ["Learned potentials relaxed some other structures of this formula and put them higher, and DFT didn't calculate them, so one may still be lower. The nearest is in space group Fm-3m, and is estimated to lie about 25 meV per atom higher.", "The relaxed crystal is itself among the listed phases, one from Alexandria.", "No lower state came from starting with parallel or opposed spins."]}, "run_times": {"relaxation_and_ground_state": ["The learned potential PET-MAD, first guess at the structure, which DFT may not use (4 atoms): 10 s on 4 vCPUs (AMD EPYC).", "r²SCAN single point, 11 runs: from 5 s (4 atoms, 432 k-points, light settings) to 18 s (8 atoms, 256 k-points, spin-polarised, light settings) on 4 vCPUs (AMD EPYC), summing to 1.7 min.", "r²SCAN relaxation (4 atoms, 486 k-points, 5 steps): 11 s on 4 vCPUs (AMD EPYC).", "r²SCAN relaxation (4 atoms, 2,744 k-points, 6 steps): 16 s on 16 vCPUs (AMD EPYC).", "r²SCAN single point with band energies (4 atoms, 576 k-points, bands at 269 k-points): 11 s on 4 vCPUs (AMD EPYC).", "Together these used 13 vCPU-minutes."]}}